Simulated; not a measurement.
{"formula": "SrCa2Ag", "space_group": "Cmcm", "property": "surface energy and work function", "of": {"face": "(0 1 0)", "termination": "Sr, with 2 Ca at 1.08 Å beneath it as cut"}, "method": {"name": "r²SCAN on a slab", "program": "dft", "known_error": "In our r²SCAN tests on four faces of Fe and Ni, work functions were 0.25 to 1.0 eV too low, and Fe's mean surface energy matched measurement; other magnets' are untested."}, "notes": ["The slab was started in the crystal's magnetic order, and no other was tried at the face.", "The surface stress is rough: in our test on one face of a metal, it went from 0.8 to 1.9 N/m with the mesh and the thickness.", "The cut breaks 18.0 Sr–Ca (4.09 Å) and 4.5 Sr–Ag (4.16 Å) bonds per nm², for the two new faces together.", "The slab is bare and stoichiometric. A learned potential (PET-OMat) chose its cut and starting positions, from which r²SCAN relaxed it. A reconstruction may have been missed, and no other thickness was tried."], "caution": "The crystal's structure or ground state is in some doubt; see the notes after the results.", "structure": {"cell": {"a": 4.431, "b": 13.34, "c": 10.012}, "sites": [["Sr", "4c", 0, 0.068, 0.25], ["Ca", "8f", 0, 0.3514, 0.0629], ["Ag", "4c", 0, 0.7563, 0.25]], "relaxed_in": "r²SCAN", "starting_structure": "a calculated one from the Alexandria database", "slab": {"atoms": 16, "thickness_A": 13.3, "surface_cell": {"a": 4.43, "b": 10.01, "gamma": 90.0}}}, "values": {"surface_energy_J_per_m2": 0.42, "work_function_eV": 2.72, "tensile_surface_stress_averaged_over_directions_N_per_m": 0.1, "outer_atoms_move_out_from_slab_middle_A": {"Sr": -0.1}}, "ground_state": {"method": "r²SCAN", "program": "dft", "energy_above_hull_meV_per_atom": 14, "magnetic_order": "ferromagnetic", "kind_of_order_is_decided_in_this_method": false}, "notes_on_the_results": {"notes": ["The remaining notes are on the crystal's structure and ground state.", "The magnetic order is undecided, since the lowest states are too close to rank with confidence. DFT often gives a metal weak moments that the real one lacks, so this one's may not be real."]}, "run_times": {"this_property": ["The learned potential PET-OMat, first guess at the structure, which DFT may not use (8 atoms): 9 s on 4 vCPUs (AMD EPYC).", "The learned potential PET-OMat, screening and relaxations of candidate slabs, 3 runs (at most 96 atoms): from 27 s (1 face) to 3.4 min (13 faces) on 16 vCPUs, summing to 4.3 min.", "r²SCAN relaxation in a fixed cell, 3 runs (spin-polarised, cell with vacuum, 4 steps): from 71 s (16 atoms, 36 k-points) to 4.5 min (40 atoms, 12 k-points) on 16 vCPUs (AMD EPYC), summing to 8.7 min.", "r²SCAN single point, 6 runs (spin-polarised): from 88 s (8 atoms, 900 k-points) to 5.1 min (40 atoms, 30 k-points, cell with vacuum) on 16 vCPUs (AMD EPYC), summing to 17 min.", "Together these used 8.0 vCPU-hours.", "These runs were for 3 cuts of its faces together."]}}